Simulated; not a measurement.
{"formula": "KCu2(SO4)2(OH)2", "space_group": "C2/m", "property": "refractive index and optical absorption", "method": {"name": "r²SCAN by independent particles, moved to HSE06's gap, without excitons, local fields, phonons or spin–orbit coupling", "program": "dft", "known_error": "We have no test on magnets, and in our tests on 54 other crystals with direct gaps over 1.2 eV, it missed the refractive index measured below the gap by 3% on average."}, "notes": ["The onsets share the error of HSE06's gap. In our tests on nine magnetic oxides of copper, HSE06's gap was always wider than the measured one, by 1.4 eV on average.", "Coordinates of k are in the reciprocal axes of the conventional cell.", "The remaining notes are on the crystal's structure and ground state.", "r²SCAN can choose the wrong magnetic order, or give one to a crystal that really has none."], "caution": "Some of these results are doubtful; see the notes after them.", "values": {"refractive_index_at_long_wavelengths": 1.94, "electronic_permittivity": 3.79, "refractive_index_at_589_nm": 2.35, "refractive_index_at_589_nm_by_polarisation": {"at 23° from c": 1.78, "at 50° from a": 2.24, "at 11° from b": 3.05}, "birefringence_at_long_wavelengths": 0.441, "birefringence_at_589_nm": 1.265, "abbe_number": null, "onset_of_direct_absorption_at_1_per_μm_eV": 2.21, "onset_above_band_gap_eV": 0.09, "onset_of_direct_absorption_at_10_per_μm_eV": 2.22, "direct_absorption_at_589_nm_per_μm": 0, "efficiency_of_an_ideal_solar_cell_0.5_μm_thick_by_direct_absorption_percent": 15.6}, "structure": {"cell": {"a": 9.192, "b": 6.201, "c": 7.852, "beta": 119.89}, "sites": [["K", "2a", 0, 0, 0], ["Cu", "4f", 0.25, 0.25, 0.5], ["H", "4i", 0.206, 0, 0.6952], ["S", "4i", 0.425, 0, 0.2126], ["O", "4i", 0.1687, 0, 0.5553], ["O", "4i", 0.3182, 0, 0.0007], ["O", "4i", 0.327, 0, 0.3138], ["O", "8j", 0.0342, 0.3013, 0.2697]], "relaxed_in": "r²SCAN", "starting_structure": "a calculated one from the Materials Project"}, "ground_state": {"method": "r²SCAN", "program": "dft", "energy_above_hull_meV_per_atom": 32, "magnetic_order": "ferromagnetic", "kind_of_order_is_decided_in_this_method": false}, "notes_on_the_results": {"notes": ["Every transition is moved up by 1.44 eV, which makes the least direct gap 2.21 eV, as in HSE06. The band gap in HSE06 is 2.12 eV, and without phonons nothing is absorbed between the two.", "The transition across r²SCAN's least direct gap, at a point near k = (0.69, 0.42, −0.5), is weak: its Kane energy 2|p|²/m is 0.13 eV, as a mean over polarisations. No transition at that point up to 3.0 eV higher has a mean Kane energy of 1 eV. But absorption is strong just above that gap, so the transition across the least direct gap doesn't describe the edge.", "The polarisations' onsets lie close together: their spread, from where one reaches 1 per μm to where all do, is 0.03 eV.", "Up to 9 eV, the mean ε₂, smoothed by 0.1 eV, has peaks of 2.8 at 2.3 eV, 3.5 at 3.7 eV, 1.5 at 4.8 eV and 1.3 at 6.6 eV.", "The mean index doesn't rise from 656 nm to 486, where it is 2.15 and 1.91, so it has no Abbe number.", "The mean indices, the absorption, its onsets and the efficiency are from n and k averaged over the three principal polarisations, whose permittivities are the eigenvalues of the complex tensor. The electronic permittivity is the mean of those eigenvalues in the static limit, and so needn't be the mean index squared.", "Sunlight (AM1.5G) offers 12.1 mA/cm² above the band gap of 2.12 eV, of which a film 500 nm thick on a mirror, with no reflection at its front, absorbs 9.3 by direct transitions. With only the radiative loss of a perfect absorber with that gap, a film's efficiency would be 15.6%. That is as uncertain as the absorption near the edge.", "The shift exceeds the gap that it corrects, so the strength of the absorption near the edge is uncertain. Where that absorption is strong, the index is uncertain too, even at long wavelengths. In a magnet one shift for all transitions is crude, and those within an ion's own shell, which colour many such crystals, are missing. Its magnetic order, with its orbitals, has less symmetry than the given structure, and so adds to any difference between polarisations. Domains, or warmth, would average that part out. Local fields, which are strong in a molecule or a molecular ion, would lower the index most along its bonds, and can halve the birefringence.", "The remaining notes are on the crystal's structure and ground state.", "The magnetic order is undecided, since an order that lay near or below parallel spins in rougher runs has no final run on this structure.", "A distortion to a lower symmetry strains the crystal by up to 2.0% and shifts atoms by up to 0.08 Å, which is averaged out in the structure that is given.", "Without a U, the gap in r²SCAN of a compound with moments on an open d shell can be several times too narrow."]}, "run_times": {"this_property": ["HSE06 single point with band energies (17 atoms, 48 k-points, bands at 7 k-points, spin-polarised): 1.9 min on 16 vCPUs (Intel Xeon).", "PBEsol+U single point (17 atoms, 18 k-points, spin-polarised): 13 s on 4 vCPUs (Intel Xeon).", "PBEsol+U single point (17 atoms, 18 k-points, spin-polarised): 9 s on 16 vCPUs (Intel Xeon).", "PBEsol+U search for the lowest filling of the orbitals (17 atoms, 18 k-points, spin-polarised, light settings): 21 s on 4 vCPUs (Intel Xeon).", "HSE06 single point with band energies (17 atoms, 48 k-points, bands at 7 k-points, spin-polarised): 16 min on 16 vCPUs (Intel Xeon).", "r²SCAN single point with independent-particle optics, 2 runs (17 atoms, 210 k-points, spin-polarised): 12 min (1 k-point for the optics, 22 empty bands) and 69 min (46 empty bands, k·p interpolation between the k-points) on 4 vCPUs (Intel Xeon).", "Together these used 10 vCPU-hours."]}}